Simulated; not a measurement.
{"formula": "CaRuIr2Ga4", "space_group": "R-3m", "property": "plasma frequency and Fermi velocity", "method": {"name": "r²SCAN", "program": "The DFT code and BoltzTraP2 26.3.1", "known_error": "In our tests on 28 metals, its plasma frequencies missed the measured ones by 13% in the median and were mostly too high, most of all in the magnets Fe and FeSn, at 1.7 and 2.6 times the measured."}, "notes": ["BoltzTraP2 interpolated the bands from 198 irreducible k-points. The sums over the Fermi surface are at 300 K, without spin–orbit coupling. The plasma frequency is Drude's, unscreened. All electrons are taken to have one mean free path λ, which isn't calculated. Correlations that make electrons heavier are left out."], "structure": {"cell": {"a": 4.19, "c": 26.409}, "sites": [["Ca", "3a", 0, 0, 0], ["Ru", "3b", 0, 0, 0.5], ["Ir", "6c", 0, 0, 0.2372], ["Ga", "6c", 0, 0, 0.1333], ["Ga", "6c", 0, 0, 0.404]], "relaxed_in": "r²SCAN", "starting_structure": "a calculated one from the Alexandria database"}, "values": {"plasma_frequency_eV": 3.85, "rms_fermi_velocity_1e5_m_per_s": 5.16, "resistivity_times_mean_free_path_1e-16_ohm_m2": 20.1, "lowest_plasma_frequency_eV": 1.47, "highest_plasma_frequency_eV": 4.6, "resistivity_times_mean_free_path_along_best_axis_1e-16_ohm_m2": 14.9, "resistivity_times_mean_free_path_along_worst_axis_1e-16_ohm_m2": 66.7}, "ground_state": {"method": "r²SCAN", "program": "dft", "energy_above_hull_meV_per_atom": 49, "magnetic_order": "none"}, "notes_on_the_results": {"notes": ["The plasma frequency is 4.60 eV in the ab plane and 1.47 along c, with a root mean square of 3.85. On their own k-mesh, these sums have 0.36 states per eV and atom at the Fermi level.", "The resistivity times λ is 14.9 × 10⁻¹⁶ Ω m² in the ab plane and 66.7 along c, with a harmonic mean of 20.1."]}, "run_times": {"this_property": ["r²SCAN single point with band energies (8 atoms, 392 k-points, bands at 80 k-points): 18 s on 4 vCPUs (AMD EPYC).", "r²SCAN single point with band energies, 2 runs (8 atoms, 392 k-points): 8 s (bands at 198 k-points) and 12 s (bands at 320 k-points) on 16 vCPUs (AMD EPYC).", "BoltzTraP2, band interpolation and Boltzmann transport, 2 runs (8 atoms): 4 s (4 bands, 80 irreducible k-points) and 4 s (5 bands, 198 irreducible k-points) on 4 vCPUs (AMD EPYC).", "Together these used 7.1 vCPU-minutes."]}}